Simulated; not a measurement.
{"formula": "LaCuOS", "space_group": "P4/nmm", "property": "the gap in a hybrid whose exact exchange follows the crystal's screening at every distance", "method": {"name": "a range-separated dielectric-dependent hybrid, starting from the crystal as relaxed in r²SCAN", "program": "dft", "run_in": "DD-RSH-CAM with spin–orbit coupling", "in_general": "DD-RSH-CAM (Chen et al., 2018, Phys. Rev. Materials 2, 073803) has full exact exchange at short range, and at long range a share 1/ε∞, by r²SCAN. Elements beyond Ni bring spin–orbit coupling, except beside some lanthanides. Zero-point motion is omitted. On 37 semiconductors without O or Cu, at measured cells, its mean error was 0.16 eV, and plain HSE06's 0.22. Many oxides' gaps are 0.5 to 1 eV too wide. The DFT code gives the permittivity, the screening and the levels. Our own scripts fit the range, and find the band edges, taking levels between the k-mesh's points from a like hybrid of shorter range.", "caveats": ["In our tests DD-RSH-CAM gives Cu₂O its measured gap, but makes those of CuCl, CuBr and CuI 0.5 to 0.8 eV too wide."]}, "notes": ["The DFT code calculated the crystal as relaxed in r²SCAN, with no atom moved, and made its orbitals self-consistent in the dielectric-dependent hybrid DD-RSH-CAM. Here its share of exact exchange falls from 100% at short range to 15.0% at long range, and the rest is PBE's. The share is half way down when two electrons are 0.35 Å apart.", "In our tests DD-RSH-CAM gives Cu₂O its measured gap, but makes those of CuCl, CuBr and CuI 0.5 to 0.8 eV too wide."], "structure": {"origin_choice": 2, "cell": {"a": 3.98, "c": 8.536}, "sites": [["La", "2c", 0.25, 0.25, 0.3515], ["Cu", "2a", 0.75, 0.25, 0], ["O", "2b", 0.75, 0.25, 0.5], ["S", "2c", 0.25, 0.25, 0.8419]], "relaxed_in": "r²SCAN", "starting_structure": "a measured one from the Crystallography Open Database"}, "values": {"band_gap_by_DD-RSH-CAM_in_eV": 3.53, "excess_of_the_least_direct_gap_over_the_band_gap_by_DD-RSH-CAM_in_eV": 0, "electronic_permittivity_by_r²SCAN": 6.65, "inverse_range_of_the_screening_in_Å⁻¹": 1.38}, "notes_on_the_results": {"notes": ["The share at long range is the inverse of the electronic permittivity, which by perturbation theory in r²SCAN is 6.65, the mean of the principal values 5.98, 6.99 and 6.99.", "The inverse range, μ = 1.38 Å⁻¹, is fitted to the screening, as calculated at 556 wavevectors in the random-phase approximation on r²SCAN's bands.", "Band gap in DD-RSH-CAM, with spin–orbit coupling: 3.53 eV, direct, at Γ. Without the coupling the band gap is 3.54 eV."]}, "run_times": {"this_calculation": ["r²SCAN DFPT permittivity and Born charges with their ground state (8 atoms, 100 k-points, further k-points of its own for the field's response): 58 s on 4 vCPUs (Intel Xeon).", "RPA@r²SCAN dielectric matrix at one q-point with its ground state (8 atoms, 4 k-points, 1,213 empty bands, 150 eV screening cutoff): 17 s on 16 vCPUs (Intel Xeon).", "DD-RSH-CAM single point (8 atoms, 64 k-points): 32 s on 16 vCPUs (Intel Xeon).", "r²SCAN+SOC single point with band energies (8 atoms, 75 k-points, with a search for the band edges over many further k-points): 9 s on 16 vCPUs (Intel Xeon).", "DD-RSH-CAM+SOC single point (8 atoms, 64 k-points): 2.2 min on 16 vCPUs (Intel Xeon).", "Together these used 55 vCPU-minutes."]}}